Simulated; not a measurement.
{"material": "amorphous Hf₀.₇Al₀.₃O₁.₃₅N₀.₃₄ on GaN", "family": "amorphous insulators on GaN and silicon carbide", "design": {"channel": "GaN", "host": "Hf", "guest": "Al", "share": 0.3, "nitrogen": 0.2}, "what": "one periodic stack of amorphous Hf₀.₇Al₀.₃O₁.₃₅N₀.₃₄ and GaN(0001), with two interfaces", "formula": "Al13Ga120Hf30H18N137O63", "method": "Quenched from the melt with the learned potential PET-MAD, and partly relaxed in r²SCAN with the channel's inner planes held. The barriers use this stack's line-up, HSE06 edges for the channel, and dielectric-dependent PBE0 edges for the vibrating glass. The channel is two mirrored halves, whose backs are capped with hydrogen and face each other across a gap.", "check_against_measurements": {"summary": "Barriers for holes were compared with 18 photoemission values from three groups, mostly of simple oxides on GaN. A change of insulator within one group's values was 0.63 eV off, against 1.03 eV for predicting no change, but among the metal oxides alone it was hardly better than predicting no change. Barriers for electrons failed the same check (1.6 eV off, no better than no change), and oxynitrides, the interface's own dipole and the other properties are unchecked.", "properties": {"barrier for holes": {"bar": "missed, with an error in a change of 0.63 eV, where 0.5 was allowed and predicting no change gives 1.03", "least_change_taken_as_resolved": "0.65 eV"}}, "failed": {"barrier for electrons": "an error in a change of 1.63 eV, against a bar of 0.50 and 1.60 for predicting no change"}}, "known_limit": "Against 12 measured cases on GaN and SiC, ten of this method's conduction edges were within about 0.8 eV, as often high as low. MgO's was about 3 eV too low, and that of an oxide of Al and Ti 1.5 eV too high. So a change in the barrier for electrons between insulators was no better than predicting none.", "caveats": ["By our own rule, a cell is partly crystallised if its cations' strongest Bragg peak is over half a perfect crystal's. Glassy ones have 0.15 to 0.4 of it, and some lie between.", "The hybrid's gaps of these glasses can miss those of real films by about 2 eV either way. Silica's is 9.9 eV against a measured 8.9 (Afanas'ev and Stesmans, 2000), and MgO's barriers on GaN are 2.3 eV for holes and 0.1 for electrons, against a measured 1.2 and 2.8 (Supardan and colleagues, 2019)."], "against_photoemission": "This very pair wasn't compared. In the check's HfO₂ on GaN, the barrier for holes is 0.31 eV above the median of 2 series of measurements (whose values span 1.3 eV). Nitrogen moves the valence edge, and this design may miss by another amount.", "quench_ps": 13.8, "partly_crystallised": false, "strongest_bragg_peak_of_the_cations": 0.225, "barriers_ev": {"electrons": 1.246, "holes": 0.502}, "r2scan_gap_at_one_k_point_ev": 2.043, "largest_force_left_ev_angstrom": 0.116, "structure_from_learned_potential": {"lattice_angstrom": [[9.567, 5.524, 0.0], [-9.567, 5.524, 0.0], [0.0, 0.0, 46.484]], "sites_fractional": [["Ga", 0.0025, 0.5005, 0.6008], ["Ga", 0.1669, 0.8336, 0.6029], ["Ga", 0.0065, 0.0009, 0.605], ["Ga", 0.1665, 0.3354, 0.6027], ["Ga", 0.3363, 0.6709, 0.6025], ["Ga", 0.336, 0.1691, 0.6049], ["Ga", 0.4982, 0.4996, 0.6035], ["Ga", 0.6701, 0.835, 0.6032], ["Ga", 0.5006, 0.9991, 0.6021], ["Ga", 0.6733, 0.3353, 0.6074], ["Ga", 0.8331, 0.6638, 0.6023], ["Ga", 0.8355, 0.1657, 0.6043], ["N", 0.1715, 0.6711, 0.5889], ["N", 0.3334, 0.0001, 0.5896], ["N", 0.1696, 0.1692, 0.5902], ["N", 0.3332, 0.5017, 0.5897], ["N", 0.5045, 0.8345, 0.5894], ["N", 0.5048, 0.3355, 0.5914], ["N", 0.6651, 0.6665, 0.5897], ["N", 0.8389, 0.0009, 0.591], ["N", 0.6693, 0.1664, 0.5904], ["N", 0.8313, 0.497, 0.5886], ["N", 0.0008, 0.8345, 0.5897], ["N", 0.9994, 0.3291, 0.5888], ["Ga", 0.1674, 0.6677, 0.5472], ["Ga", 0.3331, 0.0001, 0.5477], ["Ga", 0.1672, 0.1667, 0.5481], ["Ga", 0.3333, 0.5001, 0.5476], ["Ga", 0.5008, 0.8337, 0.5474], ["Ga", 0.5015, 0.3334, 0.5488], ["Ga", 0.6663, 0.6665, 0.5477], ["Ga", 0.8346, 0.0006, 0.5482], ["Ga", 0.6676, 0.1678, 0.5483], ["Ga", 0.8318, 0.4986, 0.5475], ["Ga", 0.0002, 0.8338, 0.5477], ["Ga", 0.9996, 0.3322, 0.5473], ["N", 0.0, 0.5, 0.534], ["N", 0.1667, 0.8333, 0.534], ["N", 0.0, 0.0, 0.534], ["N", 0.1667, 0.3333, 0.534], ["N", 0.3333, 0.6667, 0.534], ["N", 0.3333, 0.1667, 0.534], ["N", 0.5, 0.5, 0.534], ["N", 0.6667, 0.8333, 0.534], ["N", 0.5, 0.0, 0.534], ["N", 0.6667, 0.3333, 0.534], ["N", 0.8333, 0.6667, 0.534], ["N", 0.8333, 0.1667, 0.534], ["Ga", 0.0, 0.5, 0.4919], ["Ga", 0.1667, 0.8333, 0.4919], ["Ga", 0.0, 0.0, 0.4919], ["Ga", 0.1667, 0.3333, 0.4919], ["Ga", 0.3333, 0.6667, 0.4919], ["Ga", 0.3333, 0.1667, 0.4919], ["Ga", 0.5, 0.5, 0.4919], ["Ga", 0.6667, 0.8333, 0.4919], ["Ga", 0.5, 0.0, 0.4919], ["Ga", 0.6667, 0.3333, 0.4919], ["Ga", 0.8333, 0.6667, 0.4919], ["Ga", 0.8333, 0.1667, 0.4919], ["N", 0.1667, 0.6667, 0.4781], ["N", 0.3333, 1.0, 0.4781], ["N", 0.1667, 0.1667, 0.4781], ["N", 0.3333, 0.5, 0.4781], ["N", 0.5, 0.8333, 0.4781], ["N", 0.5, 0.3333, 0.4781], ["N", 0.6667, 0.6667, 0.4781], ["N", 0.8333, 1.0, 0.4781], ["N", 0.6667, 0.1667, 0.4781], ["N", 0.8333, 0.5, 0.4781], ["N", 0.0, 0.8333, 0.4781], ["N", 1.0, 0.3333, 0.4781], ["Ga", 0.1667, 0.6667, 0.436], ["Ga", 0.3333, 1.0, 0.436], ["Ga", 0.1667, 0.1667, 0.436], ["Ga", 0.3333, 0.5, 0.436], ["Ga", 0.5, 0.8333, 0.436], ["Ga", 0.5, 0.3333, 0.436], ["Ga", 0.6667, 0.6667, 0.436], ["Ga", 0.8333, 1.0, 0.436], ["Ga", 0.6667, 0.1667, 0.436], ["Ga", 0.8333, 0.5, 0.436], ["Ga", 0.0, 0.8333, 0.436], ["Ga", 1.0, 0.3333, 0.436], ["N", 0.0, 0.5, 0.4222], ["N", 0.1667, 0.8333, 0.4222], ["N", 0.0, 0.0, 0.4222], ["N", 0.1667, 0.3333, 0.4222], ["N", 0.3333, 0.6667, 0.4222], ["N", 0.3333, 0.1667, 0.4222], ["N", 0.5, 0.5, 0.4222], ["N", 0.6667, 0.8333, 0.4222], ["N", 0.5, 0.0, 0.4222], ["N", 0.6667, 0.3333, 0.4222], ["N", 0.8333, 0.6667, 0.4222], ["N", 0.8333, 0.1667, 0.4222], ["Ga", 0.0, 0.5, 0.3801], ["Ga", 0.1667, 0.8333, 0.3801], ["Ga", 0.0, 0.0, 0.3801], ["Ga", 0.1667, 0.3333, 0.3801], ["Ga", 0.3333, 0.6667, 0.3801], ["Ga", 0.3333, 0.1667, 0.3801], ["Ga", 0.5, 0.5, 0.3801], ["Ga", 0.6667, 0.8333, 0.3801], ["Ga", 0.5, 0.0, 0.3801], ["Ga", 0.6667, 0.3333, 0.3801], ["Ga", 0.8333, 0.6667, 0.3801], ["Ga", 0.8333, 0.1667, 0.3801], ["N", 0.1667, 0.6667, 0.3663], ["N", 0.3333, 1.0, 0.3663], ["N", 0.1667, 0.1667, 0.3663], ["N", 0.3333, 0.5, 0.3663], ["N", 0.5, 0.8333, 0.3663], ["N", 0.5, 0.3333, 0.3663], ["N", 0.6667, 0.6667, 0.3663], ["N", 0.8333, 1.0, 0.3663], ["N", 0.6667, 0.1667, 0.3663], ["N", 0.8333, 0.5, 0.3663], ["N", 0.0, 0.8333, 0.3663], ["N", 1.0, 0.3333, 0.3663], ["H", 0.3333, 1.0, 0.3444], ["H", 0.1667, 0.1667, 0.3444], ["H", 0.3333, 0.5, 0.3444], ["H", 0.5, 0.8333, 0.3444], ["H", 0.6667, 0.6667, 0.3444], ["H", 0.6667, 0.1667, 0.3444], ["H", 0.8333, 0.5, 0.3444], ["H", 0.0, 0.8333, 0.3444], ["H", 1.0, 0.3333, 0.3444], ["Ga", 0.9969, 0.4982, 0.9981], ["Ga", 0.1655, 0.8354, 0.9993], ["Ga", 0.9996, 0.9991, 0.9982], ["Ga", 0.1613, 0.3337, 0.9978], ["Ga", 0.3277, 0.6676, 0.0021], ["Ga", 0.3287, 0.1666, 0.0013], ["Ga", 0.4951, 0.4985, 0.0024], ["Ga", 0.6648, 0.8329, 0.0014], ["Ga", 0.4997, 0.0014, 0.0006], ["Ga", 0.6639, 0.3352, 0.0013], ["Ga", 0.8357, 0.6691, 0.0023], ["Ga", 0.8302, 0.1628, 0.999], ["N", 0.1603, 0.6666, 0.0134], ["N", 0.3312, 0.0003, 0.0139], ["N", 0.1627, 0.1676, 0.0135], ["N", 0.3276, 0.4989, 0.014], ["N", 0.4985, 0.8339, 0.0142], ["N", 0.4959, 0.332, 0.0144], ["N", 0.6652, 0.6657, 0.014], ["N", 0.8326, 0.9985, 0.0134], ["N", 0.667, 0.1687, 0.0133], ["N", 0.8328, 0.4998, 0.0144], ["N", 0.0016, 0.8365, 0.0144], ["N", 0.9951, 0.3321, 0.0132], ["Ga", 0.1648, 0.6665, 0.0557], ["Ga", 0.3327, 0.9997, 0.0559], ["Ga", 0.1656, 0.1669, 0.0555], ["Ga", 0.3315, 0.4989, 0.056], ["Ga", 0.5, 0.8336, 0.0562], ["Ga", 0.4995, 0.3327, 0.0564], ["Ga", 0.6669, 0.6668, 0.0563], ["Ga", 0.8343, 0.0006, 0.0556], ["Ga", 0.6675, 0.167, 0.0557], ["Ga", 0.8343, 0.4999, 0.056], ["Ga", 0.0012, 0.8348, 0.056], ["Ga", 0.9996, 0.3333, 0.0552], ["N", 0.0, 0.5, 0.0696], ["N", 0.1667, 0.8333, 0.0696], ["N", 0.0, 0.0, 0.0696], ["N", 0.1667, 0.3333, 0.0696], ["N", 0.3333, 0.6667, 0.0696], ["N", 0.3333, 0.1667, 0.0696], ["N", 0.5, 0.5, 0.0696], ["N", 0.6667, 0.8333, 0.0696], ["N", 0.5, 0.0, 0.0696], ["N", 0.6667, 0.3333, 0.0696], ["N", 0.8333, 0.6667, 0.0696], ["N", 0.8333, 0.1667, 0.0696], ["Ga", 0.0, 0.5, 0.1117], ["Ga", 0.1667, 0.8333, 0.1117], ["Ga", 0.0, 0.0, 0.1117], ["Ga", 0.1667, 0.3333, 0.1117], ["Ga", 0.3333, 0.6667, 0.1117], ["Ga", 0.3333, 0.1667, 0.1117], ["Ga", 0.5, 0.5, 0.1117], ["Ga", 0.6667, 0.8333, 0.1117], ["Ga", 0.5, 0.0, 0.1117], ["Ga", 0.6667, 0.3333, 0.1117], ["Ga", 0.8333, 0.6667, 0.1117], ["Ga", 0.8333, 0.1667, 0.1117], ["N", 0.1667, 0.6667, 0.1255], ["N", 0.3333, 1.0, 0.1255], ["N", 0.1667, 0.1667, 0.1255], ["N", 0.3333, 0.5, 0.1255], ["N", 0.5, 0.8333, 0.1255], ["N", 0.5, 0.3333, 0.1255], ["N", 0.6667, 0.6667, 0.1255], ["N", 0.8333, 1.0, 0.1255], ["N", 0.6667, 0.1667, 0.1255], ["N", 0.8333, 0.5, 0.1255], ["N", 0.0, 0.8333, 0.1255], ["N", 1.0, 0.3333, 0.1255], ["Ga", 0.1667, 0.6667, 0.1676], ["Ga", 0.3333, 1.0, 0.1676], ["Ga", 0.1667, 0.1667, 0.1676], ["Ga", 0.3333, 0.5, 0.1676], ["Ga", 0.5, 0.8333, 0.1676], ["Ga", 0.5, 0.3333, 0.1676], ["Ga", 0.6667, 0.6667, 0.1676], ["Ga", 0.8333, 1.0, 0.1676], ["Ga", 0.6667, 0.1667, 0.1676], ["Ga", 0.8333, 0.5, 0.1676], ["Ga", 0.0, 0.8333, 0.1676], ["Ga", 1.0, 0.3333, 0.1676], ["N", 0.0, 0.5, 0.1814], ["N", 0.1667, 0.8333, 0.1814], ["N", 0.0, 0.0, 0.1814], ["N", 0.1667, 0.3333, 0.1814], ["N", 0.3333, 0.6667, 0.1814], ["N", 0.3333, 0.1667, 0.1814], ["N", 0.5, 0.5, 0.1814], ["N", 0.6667, 0.8333, 0.1814], ["N", 0.5, 0.0, 0.1814], ["N", 0.6667, 0.3333, 0.1814], ["N", 0.8333, 0.6667, 0.1814], ["N", 0.8333, 0.1667, 0.1814], ["Ga", 0.0, 0.5, 0.2235], ["Ga", 0.1667, 0.8333, 0.2235], ["Ga", 0.0, 0.0, 0.2235], ["Ga", 0.1667, 0.3333, 0.2235], ["Ga", 0.3333, 0.6667, 0.2235], ["Ga", 0.3333, 0.1667, 0.2235], ["Ga", 0.5, 0.5, 0.2235], ["Ga", 0.6667, 0.8333, 0.2235], ["Ga", 0.5, 0.0, 0.2235], ["Ga", 0.6667, 0.3333, 0.2235], ["Ga", 0.8333, 0.6667, 0.2235], ["Ga", 0.8333, 0.1667, 0.2235], ["N", 0.1667, 0.6667, 0.2373], ["N", 0.3333, 1.0, 0.2373], ["N", 0.1667, 0.1667, 0.2373], ["N", 0.3333, 0.5, 0.2373], ["N", 0.5, 0.8333, 0.2373], ["N", 0.5, 0.3333, 0.2373], ["N", 0.6667, 0.6667, 0.2373], ["N", 0.8333, 1.0, 0.2373], ["N", 0.6667, 0.1667, 0.2373], ["N", 0.8333, 0.5, 0.2373], ["N", 0.0, 0.8333, 0.2373], ["N", 1.0, 0.3333, 0.2373], ["H", 0.3333, 1.0, 0.2592], ["H", 0.1667, 0.1667, 0.2592], ["H", 0.3333, 0.5, 0.2592], ["H", 0.5, 0.8333, 0.2592], ["H", 0.6667, 0.6667, 0.2592], ["H", 0.6667, 0.1667, 0.2592], ["H", 0.8333, 0.5, 0.2592], ["H", 0.0, 0.8333, 0.2592], ["H", 1.0, 0.3333, 0.2592], ["O", 0.8526, 0.1695, 0.6462], ["Hf", 0.3294, 0.2321, 0.7183], ["O", 0.17, 0.0776, 0.6943], ["Hf", 0.3226, 0.5184, 0.6681], ["N", 0.0302, 0.7198, 0.9096], ["N", 0.3382, 0.6292, 0.9089], ["Hf", 0.6749, 0.6612, 0.6641], ["Hf", 0.8174, 0.9617, 0.9335], ["N", 0.6839, 0.3017, 0.6483], ["Hf", 0.3927, 0.8357, 0.6745], ["Hf", 0.8527, 0.7304, 0.7243], ["N", 0.9974, 0.9813, 0.9572], ["Al", 0.9917, 0.8181, 0.9408], ["Al", 0.8649, 0.2648, 0.7576], ["N", 0.9853, 0.492, 0.9562], ["O", 0.6843, 0.5043, 0.7978], ["O", 0.6542, 0.825, 0.9605], ["Hf", 0.4835, 0.6654, 0.9407], ["Hf", 0.0813, 0.5322, 0.7909], ["Hf", 0.8226, 0.6629, 0.8843], ["N", 0.3365, 0.1507, 0.6447], ["O", 0.5066, 0.2466, 0.7033], ["O", 0.037, 0.4238, 0.7506], ["Al", 0.3817, 0.5068, 0.8884], ["O", 0.4898, 0.1644, 0.8092], ["Hf", 0.9061, 0.21, 0.8176], ["O", 0.1696, 0.8479, 0.9579], ["N", 0.2582, 0.793, 0.8545], ["O", 0.6878, 0.8417, 0.6439], ["Hf", 0.1542, 0.1695, 0.9364], ["O", 0.4888, 0.6289, 0.6945], ["Hf", 0.9382, 0.4084, 0.8686], ["O", 0.3242, 0.1696, 0.9603], ["Al", 0.196, 0.99, 0.663], ["O", 0.854, 0.5191, 0.8599], ["O", 0.2607, 0.1439, 0.7553], ["O", 0.8391, 0.538, 0.7434], ["O", 0.487, 0.5217, 0.6441], ["O", 0.9832, 0.8693, 0.7583], ["O", 0.0146, 0.7235, 0.7038], ["O", 0.1766, 0.3498, 0.6436], ["O", 0.7958, 0.8353, 0.6952], ["O", 0.8275, 0.2518, 0.8991], ["O", 0.7078, 0.6595, 0.8524], ["O", 0.4325, 0.6401, 0.858], ["Hf", 0.3652, 0.2257, 0.8773], ["Hf", 0.0746, 0.5787, 0.7204], ["Al", 0.7131, 0.6811, 0.8162], ["N", 0.9905, 0.6482, 0.798], ["O", 0.7353, 0.2407, 0.7341], ["O", 0.8485, 0.8136, 0.915], ["Hf", 0.7306, 0.0761, 0.8733], ["O", 0.3247, 0.9622, 0.6852], ["Al", 0.5374, 0.503, 0.7762], ["O", 0.6664, 0.6586, 0.7512], ["N", 0.6953, 0.5595, 0.6998], ["O", 0.7387, 0.5018, 0.915], ["O", 0.2423, 0.9375, 0.7945], ["O", 0.8874, 0.1224, 0.7747], ["O", 0.6691, 0.3808, 0.9623], ["O", 0.5367, 0.9726, 0.8527], ["Al", 0.0944, 0.8024, 0.7759], ["Hf", 0.7596, 0.9858, 0.6765], ["O", 0.0676, 0.4728, 0.9035], ["O", 0.3225, 0.8662, 0.9098], ["Hf", 0.363, 0.0286, 0.9372], ["O", 0.4819, 0.2078, 0.9122], ["N", 0.9103, 0.4452, 0.6918], ["O", 0.8231, 0.1374, 0.9585], ["O", 0.5791, 0.9405, 0.6926], ["Al", 0.5594, 0.5701, 0.7208], ["O", 0.3886, 0.367, 0.7984], ["Hf", 0.3636, 0.5119, 0.8239], ["O", 0.4862, 0.5046, 0.962], ["Hf", 0.98, 0.6389, 0.6612], ["N", 0.1348, 0.3164, 0.9575], ["N", 0.8671, 0.0585, 0.8485], ["O", 0.931, 0.1317, 0.6964], ["Hf", 0.4176, 0.7954, 0.8789], ["N", 0.0804, 0.0892, 0.8086], ["O", 0.3231, 0.6723, 0.9621], ["Al", 0.8341, 0.5137, 0.947], ["N", 0.0037, 0.4961, 0.6399], ["O", 0.3528, 0.6839, 0.643], ["O", 0.2754, 0.5917, 0.801], ["O", 0.8679, 0.6737, 0.9628], ["O", 0.1553, 0.7065, 0.7547], ["Hf", 0.0916, 0.1832, 0.672], ["O", 0.548, 0.3268, 0.8589], ["Hf", 0.4961, 0.1526, 0.6637], ["Hf", 0.2796, 0.1505, 0.7966], ["O", 0.9869, 0.855, 0.8599], ["O", 0.1464, 0.8241, 0.6445], ["O", 0.5449, 0.6283, 0.8025], ["O", 0.4934, 0.0164, 0.9617], ["O", 0.3319, 0.332, 0.9115], ["O", 0.0406, 0.0163, 0.6456], ["O", 0.9796, 0.1369, 0.9135], ["Hf", 0.6604, 0.3216, 0.8268], ["O", 0.2565, 0.3452, 0.6964], ["O", 0.2881, 0.0594, 0.8494], ["O", 0.455, 0.4216, 0.7421], ["O", 0.6385, 0.9132, 0.9031], ["N", 0.8253, 0.6539, 0.6425], ["O", 0.0545, 0.4011, 0.8321], ["Hf", 0.1541, 0.8667, 0.88], ["O", 0.211, 0.0455, 0.9051], ["O", 0.2402, 0.6353, 0.6938], ["N", 0.7697, 0.2388, 0.8443], ["O", 0.8383, 0.8521, 0.8067], ["O", 0.5454, 0.5693, 0.9087], ["N", 0.8433, 0.3512, 0.7913], ["Al", 0.9533, 0.9626, 0.8364], ["Hf", 0.1702, 0.6505, 0.9293], ["Hf", 0.9684, 0.3078, 0.9353], ["O", 0.489, 0.9817, 0.6422], ["Al", 0.8342, 0.5125, 0.781], ["O", 0.3186, 0.3738, 0.8596], ["Hf", 0.7271, 0.387, 0.7111], ["Al", 0.8656, 0.3399, 0.657], ["Hf", 0.5382, 0.3987, 0.9315], ["Hf", 0.3696, 0.958, 0.8284], ["Al", 0.9469, 0.9871, 0.7805]]}, "structure_after_r2scan": {"lattice_angstrom": [[9.567, 5.524, 0.0], [-9.567, 5.524, 0.0], [0.0, 0.0, 46.484]], "sites_fractional": [["Ga", 0.0017, 0.4993, 0.6013], ["Ga", 0.1662, 0.8318, 0.603], ["Ga", 0.0068, 0.9999, 0.6051], ["Ga", 0.1664, 0.334, 0.6027], ["Ga", 0.336, 0.6693, 0.6026], ["Ga", 0.3362, 0.1671, 0.605], ["Ga", 0.4984, 0.4989, 0.6034], ["Ga", 0.6705, 0.8341, 0.6034], ["Ga", 0.5002, 0.9971, 0.6023], ["Ga", 0.6723, 0.3329, 0.6071], ["Ga", 0.8328, 0.6626, 0.6023], ["Ga", 0.8348, 0.1643, 0.6044], ["N", 0.1712, 0.6696, 0.589], ["N", 0.3331, 0.9979, 0.5896], ["N", 0.1697, 0.168, 0.5902], ["N", 0.333, 0.5006, 0.5897], ["N", 0.5045, 0.8329, 0.5895], ["N", 0.5045, 0.3345, 0.5913], ["N", 0.6652, 0.666, 0.5897], ["N", 0.8391, 0.0, 0.591], ["N", 0.6686, 0.1643, 0.5903], ["N", 0.8309, 0.4959, 0.5885], ["N", 0.0008, 0.8336, 0.5897], ["N", 0.9994, 0.3284, 0.589], ["Ga", 0.1674, 0.6676, 0.5474], ["Ga", 0.3331, 0.9999, 0.5478], ["Ga", 0.1672, 0.1667, 0.5482], ["Ga", 0.3333, 0.5, 0.5477], ["Ga", 0.5008, 0.8336, 0.5475], ["Ga", 0.5015, 0.3334, 0.5488], ["Ga", 0.6663, 0.6665, 0.5478], ["Ga", 0.8347, 0.0006, 0.5483], ["Ga", 0.6675, 0.1674, 0.5483], ["Ga", 0.8318, 0.4986, 0.5475], ["Ga", 0.0002, 0.8337, 0.5478], ["Ga", 0.9996, 0.3322, 0.5475], ["N", 0.0, 0.5, 0.534], ["N", 0.1667, 0.8333, 0.534], ["N", 0.0, 0.0, 0.534], ["N", 0.1667, 0.3333, 0.534], ["N", 0.3333, 0.6667, 0.534], ["N", 0.3333, 0.1667, 0.534], ["N", 0.5, 0.5, 0.534], ["N", 0.6667, 0.8333, 0.534], ["N", 0.5, 0.0, 0.534], ["N", 0.6667, 0.3333, 0.534], ["N", 0.8333, 0.6667, 0.534], ["N", 0.8333, 0.1667, 0.534], ["Ga", 0.0, 0.5, 0.4919], ["Ga", 0.1667, 0.8333, 0.4919], ["Ga", 0.0, 0.0, 0.4919], ["Ga", 0.1667, 0.3333, 0.4919], ["Ga", 0.3333, 0.6667, 0.4919], ["Ga", 0.3333, 0.1667, 0.4919], ["Ga", 0.5, 0.5, 0.4919], ["Ga", 0.6667, 0.8333, 0.4919], ["Ga", 0.5, 0.0, 0.4919], ["Ga", 0.6667, 0.3333, 0.4919], ["Ga", 0.8333, 0.6667, 0.4919], ["Ga", 0.8333, 0.1667, 0.4919], ["N", 0.1667, 0.6667, 0.4781], ["N", 0.3333, 1.0, 0.4781], ["N", 0.1667, 0.1667, 0.4781], ["N", 0.3333, 0.5, 0.4781], ["N", 0.5, 0.8333, 0.4781], ["N", 0.5, 0.3333, 0.4781], ["N", 0.6667, 0.6667, 0.4781], ["N", 0.8333, 1.0, 0.4781], ["N", 0.6667, 0.1667, 0.4781], ["N", 0.8333, 0.5, 0.4781], ["N", 0.0, 0.8333, 0.4781], ["N", 1.0, 0.3333, 0.4781], ["Ga", 0.1667, 0.6667, 0.436], ["Ga", 0.3333, 1.0, 0.436], ["Ga", 0.1667, 0.1667, 0.436], ["Ga", 0.3333, 0.5, 0.436], ["Ga", 0.5, 0.8333, 0.436], ["Ga", 0.5, 0.3333, 0.436], ["Ga", 0.6667, 0.6667, 0.436], ["Ga", 0.8333, 1.0, 0.436], ["Ga", 0.6667, 0.1667, 0.436], ["Ga", 0.8333, 0.5, 0.436], ["Ga", 0.0, 0.8333, 0.436], ["Ga", 1.0, 0.3333, 0.436], ["N", 0.0, 0.5, 0.4222], ["N", 0.1667, 0.8333, 0.4222], ["N", 0.0, 0.0, 0.4222], ["N", 0.1667, 0.3333, 0.4222], ["N", 0.3333, 0.6667, 0.4222], ["N", 0.3333, 0.1667, 0.4222], ["N", 0.5, 0.5, 0.4222], ["N", 0.6667, 0.8333, 0.4222], ["N", 0.5, 0.0, 0.4222], ["N", 0.6667, 0.3333, 0.4222], ["N", 0.8333, 0.6667, 0.4222], ["N", 0.8333, 0.1667, 0.4222], ["Ga", 0.0, 0.5, 0.3801], ["Ga", 0.1667, 0.8333, 0.3801], ["Ga", 0.0, 0.0, 0.3801], ["Ga", 0.1667, 0.3333, 0.3801], ["Ga", 0.3333, 0.6667, 0.3801], ["Ga", 0.3333, 0.1667, 0.3801], ["Ga", 0.5, 0.5, 0.3801], ["Ga", 0.6667, 0.8333, 0.3801], ["Ga", 0.5, 0.0, 0.3801], ["Ga", 0.6667, 0.3333, 0.3801], ["Ga", 0.8333, 0.6667, 0.3801], ["Ga", 0.8333, 0.1667, 0.3801], ["N", 0.1667, 0.6667, 0.3663], ["N", 0.3333, 1.0, 0.3663], ["N", 0.1667, 0.1667, 0.3663], ["N", 0.3333, 0.5, 0.3663], ["N", 0.5, 0.8333, 0.3663], ["N", 0.5, 0.3333, 0.3663], ["N", 0.6667, 0.6667, 0.3663], ["N", 0.8333, 1.0, 0.3663], ["N", 0.6667, 0.1667, 0.3663], ["N", 0.8333, 0.5, 0.3663], ["N", 0.0, 0.8333, 0.3663], ["N", 1.0, 0.3333, 0.3663], ["H", 0.3333, 1.0, 0.3444], ["H", 0.1667, 0.1667, 0.3444], ["H", 0.3333, 0.5, 0.3444], ["H", 0.5, 0.8333, 0.3444], ["H", 0.6667, 0.6667, 0.3444], ["H", 0.6667, 0.1667, 0.3444], ["H", 0.8333, 0.5, 0.3444], ["H", 0.0, 0.8333, 0.3444], ["H", 1.0, 0.3333, 0.3444], ["Ga", 0.9974, 0.4984, 0.9982], ["Ga", 0.1666, 0.836, 0.9991], ["Ga", 0.0005, 0.9991, 0.9982], ["Ga", 0.1623, 0.3345, 0.9975], ["Ga", 0.3297, 0.6688, 0.0016], ["Ga", 0.3299, 0.1676, 0.001], ["Ga", 0.4965, 0.5003, 0.0018], ["Ga", 0.6661, 0.8338, 0.0016], ["Ga", 0.5008, 0.0026, 0.0005], ["Ga", 0.6646, 0.3364, 0.0012], ["Ga", 0.8368, 0.6696, 0.0022], ["Ga", 0.8309, 0.1632, 0.9992], ["N", 0.1621, 0.6674, 0.0133], ["N", 0.3321, 0.0012, 0.0139], ["N", 0.1639, 0.1683, 0.0134], ["N", 0.329, 0.5002, 0.0138], ["N", 0.4997, 0.8352, 0.0142], ["N", 0.4966, 0.3336, 0.0142], ["N", 0.6667, 0.6666, 0.014], ["N", 0.8337, 0.9992, 0.0136], ["N", 0.6678, 0.1699, 0.0134], ["N", 0.8335, 0.5005, 0.0145], ["N", 0.0028, 0.8366, 0.0144], ["N", 0.9961, 0.3324, 0.0132], ["Ga", 0.165, 0.6666, 0.0555], ["Ga", 0.3327, 0.9998, 0.0558], ["Ga", 0.1657, 0.1671, 0.0553], ["Ga", 0.3315, 0.499, 0.0558], ["Ga", 0.4999, 0.8337, 0.0561], ["Ga", 0.4994, 0.3329, 0.0562], ["Ga", 0.667, 0.6667, 0.0562], ["Ga", 0.8344, 0.0006, 0.0556], ["Ga", 0.6675, 0.1672, 0.0556], ["Ga", 0.8343, 0.5, 0.056], ["Ga", 0.0013, 0.8348, 0.0559], ["Ga", 0.9997, 0.3334, 0.0551], ["N", 0.0, 0.5, 0.0696], ["N", 0.1667, 0.8333, 0.0696], ["N", 0.0, 0.0, 0.0696], ["N", 0.1667, 0.3333, 0.0696], ["N", 0.3333, 0.6667, 0.0696], ["N", 0.3333, 0.1667, 0.0696], ["N", 0.5, 0.5, 0.0696], ["N", 0.6667, 0.8333, 0.0696], ["N", 0.5, 0.0, 0.0696], ["N", 0.6667, 0.3333, 0.0696], ["N", 0.8333, 0.6667, 0.0696], ["N", 0.8333, 0.1667, 0.0696], ["Ga", 0.0, 0.5, 0.1117], ["Ga", 0.1667, 0.8333, 0.1117], ["Ga", 0.0, 0.0, 0.1117], ["Ga", 0.1667, 0.3333, 0.1117], ["Ga", 0.3333, 0.6667, 0.1117], ["Ga", 0.3333, 0.1667, 0.1117], ["Ga", 0.5, 0.5, 0.1117], ["Ga", 0.6667, 0.8333, 0.1117], ["Ga", 0.5, 0.0, 0.1117], ["Ga", 0.6667, 0.3333, 0.1117], ["Ga", 0.8333, 0.6667, 0.1117], ["Ga", 0.8333, 0.1667, 0.1117], ["N", 0.1667, 0.6667, 0.1255], ["N", 0.3333, 1.0, 0.1255], ["N", 0.1667, 0.1667, 0.1255], ["N", 0.3333, 0.5, 0.1255], ["N", 0.5, 0.8333, 0.1255], ["N", 0.5, 0.3333, 0.1255], ["N", 0.6667, 0.6667, 0.1255], ["N", 0.8333, 1.0, 0.1255], ["N", 0.6667, 0.1667, 0.1255], ["N", 0.8333, 0.5, 0.1255], ["N", 0.0, 0.8333, 0.1255], ["N", 1.0, 0.3333, 0.1255], ["Ga", 0.1667, 0.6667, 0.1676], ["Ga", 0.3333, 1.0, 0.1676], ["Ga", 0.1667, 0.1667, 0.1676], ["Ga", 0.3333, 0.5, 0.1676], ["Ga", 0.5, 0.8333, 0.1676], ["Ga", 0.5, 0.3333, 0.1676], ["Ga", 0.6667, 0.6667, 0.1676], ["Ga", 0.8333, 1.0, 0.1676], ["Ga", 0.6667, 0.1667, 0.1676], ["Ga", 0.8333, 0.5, 0.1676], ["Ga", 0.0, 0.8333, 0.1676], ["Ga", 1.0, 0.3333, 0.1676], ["N", 0.0, 0.5, 0.1814], ["N", 0.1667, 0.8333, 0.1814], ["N", 0.0, 0.0, 0.1814], ["N", 0.1667, 0.3333, 0.1814], ["N", 0.3333, 0.6667, 0.1814], ["N", 0.3333, 0.1667, 0.1814], ["N", 0.5, 0.5, 0.1814], ["N", 0.6667, 0.8333, 0.1814], ["N", 0.5, 0.0, 0.1814], ["N", 0.6667, 0.3333, 0.1814], ["N", 0.8333, 0.6667, 0.1814], ["N", 0.8333, 0.1667, 0.1814], ["Ga", 0.0, 0.5, 0.2235], ["Ga", 0.1667, 0.8333, 0.2235], ["Ga", 0.0, 0.0, 0.2235], ["Ga", 0.1667, 0.3333, 0.2235], ["Ga", 0.3333, 0.6667, 0.2235], ["Ga", 0.3333, 0.1667, 0.2235], ["Ga", 0.5, 0.5, 0.2235], ["Ga", 0.6667, 0.8333, 0.2235], ["Ga", 0.5, 0.0, 0.2235], ["Ga", 0.6667, 0.3333, 0.2235], ["Ga", 0.8333, 0.6667, 0.2235], ["Ga", 0.8333, 0.1667, 0.2235], ["N", 0.1667, 0.6667, 0.2373], ["N", 0.3333, 1.0, 0.2373], ["N", 0.1667, 0.1667, 0.2373], ["N", 0.3333, 0.5, 0.2373], ["N", 0.5, 0.8333, 0.2373], ["N", 0.5, 0.3333, 0.2373], ["N", 0.6667, 0.6667, 0.2373], ["N", 0.8333, 1.0, 0.2373], ["N", 0.6667, 0.1667, 0.2373], ["N", 0.8333, 0.5, 0.2373], ["N", 0.0, 0.8333, 0.2373], ["N", 1.0, 0.3333, 0.2373], ["H", 0.3333, 1.0, 0.2592], ["H", 0.1667, 0.1667, 0.2592], ["H", 0.3333, 0.5, 0.2592], ["H", 0.5, 0.8333, 0.2592], ["H", 0.6667, 0.6667, 0.2592], ["H", 0.6667, 0.1667, 0.2592], ["H", 0.8333, 0.5, 0.2592], ["H", 0.0, 0.8333, 0.2592], ["H", 1.0, 0.3333, 0.2592], ["O", 0.85, 0.1671, 0.6461], ["Hf", 0.3309, 0.2314, 0.7191], ["O", 0.1739, 0.0754, 0.6945], ["Hf", 0.3238, 0.516, 0.6683], ["N", 0.0312, 0.719, 0.9097], ["N", 0.3356, 0.625, 0.9086], ["Hf", 0.6759, 0.6602, 0.6644], ["Hf", 0.8196, 0.9616, 0.9335], ["N", 0.6805, 0.2975, 0.6478], ["Hf", 0.3966, 0.8324, 0.6749], ["Hf", 0.854, 0.7298, 0.7249], ["N", 0.9997, 0.981, 0.9573], ["Al", 0.9928, 0.8176, 0.9406], ["Al", 0.8659, 0.2631, 0.7584], ["N", 0.9853, 0.4906, 0.9565], ["O", 0.6849, 0.504, 0.7983], ["O", 0.6588, 0.8263, 0.961], ["Hf", 0.4884, 0.6709, 0.9396], ["Hf", 0.0794, 0.5303, 0.7907], ["Hf", 0.822, 0.6617, 0.8842], ["N", 0.3371, 0.147, 0.6448], ["O", 0.506, 0.2436, 0.7037], ["O", 0.037, 0.4191, 0.7503], ["Al", 0.3805, 0.5038, 0.8882], ["O", 0.4932, 0.1655, 0.81], ["Hf", 0.908, 0.2078, 0.8184], ["O", 0.1717, 0.8486, 0.9579], ["N", 0.2599, 0.7925, 0.8542], ["O", 0.689, 0.841, 0.644], ["Hf", 0.1561, 0.1708, 0.9363], ["O", 0.4898, 0.6278, 0.6947], ["Hf", 0.9361, 0.4043, 0.8691], ["O", 0.3269, 0.1719, 0.9602], ["Al", 0.1968, 0.9859, 0.6633], ["O", 0.8492, 0.5124, 0.8596], ["O", 0.2613, 0.1432, 0.7558], ["O", 0.838, 0.5359, 0.7441], ["O", 0.4892, 0.5229, 0.6438], ["O", 0.9849, 0.8681, 0.7589], ["O", 0.0141, 0.7201, 0.7044], ["O", 0.1795, 0.3477, 0.6435], ["O", 0.7977, 0.8342, 0.6956], ["O", 0.827, 0.247, 0.8995], ["O", 0.7074, 0.6598, 0.8526], ["O", 0.4302, 0.6363, 0.8578], ["Hf", 0.3645, 0.2235, 0.8772], ["Hf", 0.0746, 0.5744, 0.7206], ["Al", 0.713, 0.6811, 0.8164], ["N", 0.9914, 0.6489, 0.7989], ["O", 0.7355, 0.2388, 0.735], ["O", 0.8486, 0.8122, 0.9153], ["Hf", 0.7292, 0.0713, 0.8735], ["O", 0.3247, 0.9554, 0.6851], ["Al", 0.5384, 0.5028, 0.7764], ["O", 0.6677, 0.658, 0.7515], ["N", 0.6965, 0.5589, 0.7002], ["O", 0.7395, 0.5015, 0.9151], ["O", 0.2464, 0.9368, 0.7942], ["O", 0.8897, 0.1214, 0.7754], ["O", 0.669, 0.3822, 0.9624], ["O", 0.5383, 0.9665, 0.8522], ["Al", 0.096, 0.8012, 0.7765], ["Hf", 0.7631, 0.9845, 0.6767], ["O", 0.0657, 0.4715, 0.9038], ["O", 0.3241, 0.8656, 0.9096], ["Hf", 0.3637, 0.0282, 0.937], ["O", 0.4822, 0.2075, 0.9121], ["N", 0.9072, 0.4421, 0.6922], ["O", 0.8249, 0.1375, 0.959], ["O", 0.5836, 0.941, 0.6929], ["Al", 0.5608, 0.5705, 0.7213], ["O", 0.39, 0.3649, 0.7984], ["Hf", 0.3638, 0.508, 0.8238], ["O", 0.4902, 0.5104, 0.9616], ["Hf", 0.977, 0.6363, 0.6619], ["N", 0.1365, 0.3174, 0.9574], ["N", 0.8685, 0.0569, 0.8493], ["O", 0.9353, 0.1327, 0.696], ["Hf", 0.4164, 0.7922, 0.8785], ["N", 0.0822, 0.0869, 0.8094], ["O", 0.3289, 0.6766, 0.9617], ["Al", 0.8345, 0.5138, 0.9469], ["N", 0.0006, 0.494, 0.6404], ["O", 0.3518, 0.681, 0.643], ["O", 0.2718, 0.5812, 0.8006], ["O", 0.8705, 0.6738, 0.9629], ["O", 0.152, 0.7005, 0.7552], ["Hf", 0.0966, 0.1821, 0.6722], ["O", 0.547, 0.3267, 0.8591], ["Hf", 0.4962, 0.1495, 0.6642], ["Hf", 0.2817, 0.1485, 0.7971], ["O", 0.9864, 0.8517, 0.8603], ["O", 0.142, 0.8207, 0.6443], ["O", 0.5451, 0.628, 0.8027], ["O", 0.4938, 0.018, 0.9618], ["O", 0.3328, 0.3325, 0.9115], ["O", 0.0413, 0.0154, 0.6456], ["O", 0.982, 0.1366, 0.9139], ["Hf", 0.6643, 0.3241, 0.8279], ["O", 0.2595, 0.3437, 0.6964], ["O", 0.2905, 0.0573, 0.8495], ["O", 0.4571, 0.4208, 0.7423], ["O", 0.6371, 0.9064, 0.904], ["N", 0.825, 0.6524, 0.6424], ["O", 0.0528, 0.3975, 0.8335], ["Hf", 0.156, 0.8661, 0.8799], ["O", 0.212, 0.0449, 0.9052], ["O", 0.2396, 0.6306, 0.694], ["N", 0.7685, 0.2337, 0.8447], ["O", 0.8386, 0.8521, 0.8071], ["O", 0.5455, 0.5685, 0.908], ["N", 0.8482, 0.3535, 0.7916], ["Al", 0.9539, 0.9607, 0.837], ["Hf", 0.1714, 0.6496, 0.9291], ["Hf", 0.9679, 0.3075, 0.9354], ["O", 0.4886, 0.9779, 0.6423], ["Al", 0.8353, 0.5135, 0.7817], ["O", 0.3171, 0.3701, 0.8595], ["Hf", 0.726, 0.3851, 0.7125], ["Al", 0.8622, 0.3369, 0.6573], ["Hf", 0.5386, 0.399, 0.9313], ["Hf", 0.3742, 0.9579, 0.8282], ["Al", 0.9491, 0.987, 0.7812]]}, "definitions": "The barrier for holes is the channel's valence edge less the insulator's, and that for electrons is the insulator's conduction edge less the channel's. By our own rule, the glass's valence edge passes over one filled level for every 20 anions, which in oxides usually puts it 0.2 to 0.7 eV under the highest, and with nitrogen can put it further. Its conduction edge passes over up to as many empty levels that are spread over fewer than ten atoms.", "run_times": ["r²SCAN and HSE06 on the channel's crystal (4 atoms): 11 s on 16 vCPUs (Intel Xeon).", "melt, quench and vibrations of the glass with PET-MAD, 6 runs (107 atoms): 1,385 to 3,462 s each on 4 vCPUs (AMD EPYC, Intel Xeon).", "r²SCAN relaxation of the glass in the DFT code, 6 runs (107 atoms): 176 to 462 s each on 16 vCPUs (AMD EPYC, Intel Xeon).", "levels of the glass in the DFT code, once with HSE06 and twice with dielectric-dependent PBE0, 6 runs (107 atoms): 370 to 725 s each on 16 vCPUs (AMD EPYC, Intel Xeon).", "melt and quench of the insulator on the channel with PET-MAD, 10 runs (291 atoms): 1,362 to 1,567 s each on 16 vCPUs (AMD EPYC).", "r²SCAN relaxation of the stack in the DFT code, 10 runs (381 atoms): 504 to 1,273 s each on 16 vCPUs (Intel Xeon)."]}